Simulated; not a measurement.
{"formula": "Fr2RbTlBr6", "space_group": "Fm-3m", "property": "refractive index and optical absorption", "method": {"name": "r²SCAN+rVV10 by independent particles, moved to HSE06's gap, without excitons, local fields, phonons or spin–orbit coupling", "program": "dft", "known_error": "In our tests on 54 crystals with direct gaps over 1.2 eV, it missed the refractive index measured below the gap by 3% on average, while Abbe numbers were about a quarter too high, and absorption near the edge was often only half the measured."}, "notes": ["If p, d or f levels of Tl form a band edge, spin–orbit coupling mixes them, which can brighten a weak or forbidden transition, though not one that parity forbids.", "The onsets share the error of HSE06's gap. In our tests on 150 semiconductors to which it gave 1 to 4 eV, HSE06 missed the measured gap by 0.3 eV on average, and was up to about 1 eV too narrow in ionic ones.", "The remaining notes are on the crystal's structure and ground state.", "Nearly all the compounds of Fr from which the hull is built are copies of like elements' compounds, so a missing competing phase is likelier than usual.", "The gap of a halide in r²SCAN+rVV10 is typically 25 to 35% too narrow, by our tests."], "caution": "Some of these results are doubtful; see the notes after them.", "values": {"refractive_index_at_long_wavelengths": 1.81, "electronic_permittivity": 3.27, "refractive_index_at_589_nm": 1.88, "abbe_number": null, "onset_of_direct_absorption_at_1_per_μm_eV": 3.07, "onset_above_band_gap_eV": 0.32, "onset_of_direct_absorption_at_10_per_μm_eV": 3.48, "direct_absorption_at_589_nm_per_μm": 0, "efficiency_of_an_ideal_solar_cell_0.5_μm_thick_by_direct_absorption_percent": 3.4}, "structure": {"cell": {"a": 11.79}, "sites": [["Fr", "8c", 0.25, 0.25, 0.25], ["Rb", "4a", 0, 0, 0], ["Tl", "4b", 0.5, 0.5, 0.5], ["Br", "24e", 0.2683, 0, 0]], "relaxed_in": "r²SCAN+rVV10", "starting_structure": "a guess, made by putting other elements into another crystal's structure, with its cell estimated from like compounds, by learned potentials and a fit to DFT's volumes"}, "ground_state": {"method": "r²SCAN+rVV10", "program": "dft", "energy_above_hull_meV_per_atom": 40, "magnetic_order": "none"}, "notes_on_the_results": {"notes": ["Every transition is moved up by 0.69 eV, which makes the least direct gap 2.75 eV, as in HSE06. That is also its band gap.", "The transition across r²SCAN+rVV10's least direct gap, at Γ, is forbidden or nearly so: its Kane energy 2|p|²/m is under 0.01 eV. The first transition at that point whose mean Kane energy is 1 eV or more lies 0.33 eV higher.", "Direct absorption that is under 1 per μm, but can still matter in a thick piece, begins at the least direct gap of 2.75 eV.", "Up to 10 eV, the mean ε₂, smoothed by 0.1 eV, has peaks of 2.0 at 3.7 eV, 5.4 at 5.3 eV and 4.7 at 8.5 eV.", "The index rises by 0.0665 from 656 to 486 nm, for an Abbe number of 13.2, which doesn't count, since the crystal absorbs at or near those wavelengths.", "Sunlight (AM1.5G) offers 3.5 mA/cm² above the band gap of 2.75 eV, of which a film 500 nm thick on a mirror, with no reflection at its front, absorbs 1.5. With only the radiative loss of a perfect absorber with that gap, a film's efficiency would be 3.4%.", "Spin–orbit coupling, which is left out, narrows the least direct gap by 0.10 eV, and may move the onsets by as much."]}, "run_times": {"this_property": ["HSE06 single point with band energies (10 atoms, 3×3×3 k-mesh, bands at 3 k-points): 14 s on 16 vCPUs (Intel Xeon).", "r²SCAN+rVV10 single point with independent-particle optics, 2 runs (10 atoms, 4×4×4 k-mesh): 44 s (1 k-point for the optics, 23 empty bands) and 3.9 min (69 empty bands, k·p interpolation between the k-points) on 4 vCPUs (Intel Xeon).", "Together these used 22 vCPU-minutes."]}}